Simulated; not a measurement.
{"material": "amorphous Si₄₄Al₂₃B₁₉Ti₁₄ oxide", "family": "silicate glasses and oxynitrides", "design": {"base": "Si", "second": "Ti", "second_percent": 14, "third": "Al", "third_percent": 23, "fourth": "B", "fourth_percent": 19, "nitrogen": 0}, "nominal_atomic_percent": {"Al": 8.24, "B": 6.81, "O": 64.16, "Si": 15.77, "Ti": 5.02}, "method": "One cell of this glass, which learned potentials quenched from the melt and DFT then relaxed. One cell's values scatter about the glass's. Springs kept the hot anions from pairing. So fast a quench leaves more disorder than a real glass has, and the composition may really crystallise or unmix. VASP then calculated the cells in r²SCAN+rVV10 at one k-point, without spin. A cell counts as relaxed if no force is over 0.15 eV/Å. A learned potential proposes how the ions follow a strain or a field, and directions in which it slides are pinned. That can leave one cell's modulus a fifth too high. The moduli are Voigt's averages, an upper bound. Neighbours are counted within 1.32 times the cation's usual distance to its three nearest anions, and their means are over the cations. The mean bond length averages each kind of bond's median. The formation energy is from the elements' crystals and molecules, whose runs had their own cutoff and k-meshes, with no correction. The electrons' responses are plain r²SCAN's. The spectrum is of independent electrons on a finer mesh, with the empty bands raised by HSE06's shift. Tauc's line is fitted where α is 30,000 to 100,000 per cm, and no gap is given where it ends well below the cells' lowest transitions. The index is at 633 nm, from ε∞ in a finite field, with that spectrum's dispersion.", "check_against_measurements": {"summary": "Against measurements on dense films and bulk glasses of oxides and oxynitrides, this method's mean error, and its root-mean-square error in a change, were: density 1% low and 5% (45 cases); Young's modulus 18% low and 21% (29 cases); index 1% high and 3% (34 cases); dielectric constant κ 3% low and 37% (76 cases); Tauc gap 13% low and 23% (31 cases, and 1 with no value). Over amorphous materials of all sorts, they were 1% high and 2% for 50 bond lengths, and 1% high and 13% for 53 coordination numbers. No formation energy or thermal conductivity was compared.", "properties": {"density": {"bar": "met", "least_change_taken_as_resolved": "12%"}, "Young's modulus": {"bar": "missed, with an error in a change of 21% (23% among films), against a bar of 11% and 64% for predicting no change", "least_change_taken_as_resolved": "26%"}, "refractive index": {"bar": "missed, with an error in a change of 4.1% among films, against a bar of 3.5% and 19% for predicting no change", "least_change_taken_as_resolved": "7%"}, "dielectric constant κ": {"bar": "missed, with an error in a change of 37% (45% among films), against a bar of 15% and 90% for predicting no change", "least_change_taken_as_resolved": "57%"}, "Tauc gap": {"bar": "missed, with an error in a change of 23%, against a bar of 9% and 39% for predicting no change", "least_change_taken_as_resolved": "26%"}, "mean bond length": {"bar": "missed, with an error in a change of 2.7% among films, against a bar of 2% and 22% for predicting no change", "least_change_taken_as_resolved": "4%"}, "mean coordination number": {"bar": "missed, with an error in a change of 13% (15% among films), against a bar of 10% and 69% for predicting no change", "least_change_taken_as_resolved": "17%"}}}, "atoms_in_the_cell": {"Al": 8, "B": 6, "O": 63, "Si": 16, "Ti": 5}, "density_g_per_cm3": 2.475, "youngs_modulus_gpa": 66.759, "mean_coordination": 3.971, "mean_bond_length_angstrom": 1.66, "formation_energy_ev_per_atom": -2.966, "static_dielectric_constant": 5.829, "refractive_index": 1.6, "tauc_gap_ev": 4.941, "bulk_modulus_gpa": 36.727, "shear_modulus_gpa": 27.885, "electronic_dielectric_constant": 2.51, "hse06_gap_between_levels_at_gamma_ev": 4.513, "failures": [], "structure_from_the_learned_potential": {"cubic_cell_side_angstrom": 11.064, "positions_angstrom": {"Al": [[10.549, 7.632, 9.061], [10.931, 5.291, 10.623], [3.491, 0.111, 7.955], [4.814, 3.416, 2.465], [4.262, 10.386, 5.4], [8.538, 4.842, 5.793], [6.886, 4.81, 8.636], [0.295, 1.76, 0.52]], "B": [[10.358, 0.265, 5.868], [1.71, 1.639, 9.268], [8.328, 1.07, 4.699], [3.631, 9.649, 10.312], [5.99, 9.745, 7.795], [4.347, 5.672, 4.023]], "O": [[5.494, 2.571, 3.813], [7.704, 3.53, 9.974], [5.449, 4.109, 9.407], [7.605, 8.265, 11.063], [5.874, 3.474, 1.037], [9.759, 8.262, 3.838], [9.705, 6.661, 10.407], [1.426, 2.323, 10.391], [7.138, 4.361, 4.843], [2.959, 1.534, 8.746], [9.261, 1.947, 8.552], [0.515, 0.02, 0.525], [10.537, 5.909, 3.383], [7.01, 9.368, 2.299], [0.884, 5.188, 6.309], [9.431, 9.703, 1.045], [1.16, 7.589, 4.49], [8.231, 4.982, 7.494], [6.524, 8.559, 7.425], [9.961, 3.938, 5.237], [1.129, 2.519, 6.148], [2.711, 7.114, 6.464], [8.561, 4.022, 2.644], [3.661, 6.838, 3.887], [9.804, 10.95, 7.056], [10.267, 4.178, 9.505], [7.304, 6.407, 9.353], [7.434, 8.946, 4.766], [6.403, 10.426, 8.895], [8.455, 6.701, 5.683], [7.241, 10.889, 0.243], [1.347, 6.227, 10.82], [1.126, 3.889, 3.966], [2.945, 5.004, 7.869], [3.086, 0.512, 6.208], [9.158, 7.935, 8.07], [5.446, 10.59, 4.211], [7.62, 6.713, 3.271], [5.137, 5.16, 2.957], [0.511, 2.408, 2.159], [9.71, 2.139, 0.077], [4.682, 10.351, 10.874], [3.213, 9.853, 9.048], [0.785, 6.799, 8.304], [4.201, 4.958, 5.17], [3.188, 9.175, 4.94], [9.718, 10.627, 9.632], [0.688, 0.912, 8.577], [9.678, 0.965, 4.937], [10.745, 4.636, 1.13], [0.616, 11.054, 5.639], [5.778, 1.614, 10.2], [5.467, 3.073, 6.524], [5.853, 5.772, 7.384], [2.205, 1.438, 4.004], [7.878, 0.298, 3.674], [0.665, 7.913, 1.983], [7.581, 5.752, 0.806], [3.037, 8.699, 0.054], [4.954, 10.364, 7.076], [0.194, 8.766, 10.31], [3.125, 3.175, 2.254], [7.529, 1.873, 5.436]], "Si": [[6.326, 2.955, 5.129], [0.022, 7.426, 3.386], [6.116, 3.153, 10.524], [8.068, 6.768, 10.733], [10.159, 0.604, 8.468], [9.284, 2.955, 9.834], [1.733, 1.135, 5.52], [2.7, 7.679, 4.947], [6.002, 0.03, 10.315], [1.826, 6.047, 7.324], [1.846, 2.687, 3.042], [0.49, 3.882, 5.514], [7.825, 9.563, 0.932], [10.494, 10.126, 10.961], [6.874, 10.1, 3.738], [8.342, 7.676, 4.361]], "Ti": [[1.49, 7.849, 0.375], [4.543, 4.66, 6.957], [7.696, 7.138, 7.513], [10.388, 4.215, 2.743], [7.185, 5.164, 2.498]]}}, "structure_relaxed_by_dft": {"cubic_cell_side_angstrom": 10.988, "positions_angstrom": {"Al": [[10.447, 7.586, 9.025], [10.837, 5.196, 10.522], [3.534, 0.238, 7.94], [4.766, 3.364, 2.382], [4.285, 10.383, 5.409], [8.477, 4.841, 5.735], [6.799, 4.761, 8.547], [0.233, 1.771, 0.524]], "B": [[10.324, 0.221, 5.821], [1.645, 1.72, 9.208], [8.339, 1.115, 4.619], [3.661, 9.577, 10.274], [5.975, 9.644, 7.74], [4.318, 5.599, 4.016]], "O": [[5.49, 2.553, 3.73], [7.567, 3.489, 9.85], [5.323, 4.014, 9.206], [7.556, 8.206, 0.017], [5.711, 3.332, 0.907], [9.751, 8.264, 3.84], [9.613, 6.584, 10.341], [1.335, 2.409, 10.329], [7.048, 4.405, 4.797], [2.898, 1.645, 8.682], [9.095, 1.864, 8.482], [0.54, 0.045, 0.511], [10.458, 5.883, 3.366], [6.953, 9.317, 2.297], [0.854, 5.189, 6.259], [9.406, 9.609, 1.084], [1.211, 7.545, 4.47], [8.156, 4.969, 7.433], [6.406, 8.449, 7.272], [9.875, 3.914, 5.187], [1.107, 2.506, 6.118], [2.728, 7.064, 6.469], [8.468, 3.975, 2.683], [3.711, 6.812, 3.907], [9.736, 10.819, 6.991], [10.126, 4.12, 9.394], [7.195, 6.347, 9.298], [7.442, 8.983, 4.764], [6.451, 10.168, 8.892], [8.428, 6.693, 5.658], [7.258, 10.856, 0.262], [1.348, 6.098, 10.729], [1.128, 3.882, 3.944], [2.882, 4.922, 7.846], [3.113, 0.578, 6.194], [9.049, 7.919, 8.057], [5.439, 10.605, 4.196], [7.593, 6.738, 3.272], [5.106, 5.102, 2.926], [0.453, 2.382, 2.173], [9.566, 2.102, 0.076], [4.73, 10.214, 10.883], [3.258, 9.906, 9.027], [0.758, 6.763, 8.266], [4.109, 4.845, 5.129], [3.234, 9.143, 4.984], [9.663, 10.492, 9.576], [0.637, 0.953, 8.529], [9.681, 0.954, 4.885], [10.597, 4.576, 1.108], [0.668, 10.936, 5.634], [5.723, 1.508, 9.933], [5.438, 2.995, 6.46], [5.77, 5.711, 7.286], [2.188, 1.426, 3.976], [7.868, 0.365, 3.582], [0.694, 7.853, 1.963], [7.493, 5.682, 0.838], [3.057, 8.573, 0.009], [4.997, 10.402, 7.072], [0.224, 8.665, 10.274], [3.07, 3.165, 2.204], [7.556, 1.936, 5.356]], "Si": [[6.292, 2.95, 5.06], [0.061, 7.386, 3.38], [5.972, 3.051, 10.333], [7.977, 6.694, 10.68], [10.053, 0.56, 8.406], [9.144, 2.901, 9.741], [1.74, 1.132, 5.499], [2.74, 7.649, 4.959], [6.019, 10.948, 10.242], [1.806, 6.006, 7.298], [1.812, 2.671, 3.016], [0.479, 3.87, 5.48], [7.8, 9.502, 0.948], [10.46, 10.03, 10.913], [6.857, 10.101, 3.709], [8.327, 7.7, 4.358]], "Ti": [[1.529, 7.712, 0.367], [4.477, 4.563, 6.933], [7.625, 7.091, 7.465], [10.283, 4.178, 2.737], [7.13, 5.174, 2.571]]}}, "run_times": ["melt and quench on the learned potential PET-MAD-S 1.6 (with VASP's single points, to correct its pressure), 6 runs (98 to 103 atoms): 3,855 to 8,782 s each on 4 vCPUs (AMD EPYC, Intel Xeon).", "r²SCAN+rVV10 relaxation in VASP, 6 runs (98 to 103 atoms): 429 to 1,580 s each on 16 vCPUs (AMD EPYC, Intel Xeon).", "r²SCAN response to a field in VASP, 4 runs (98 to 103 atoms): 980 to 2,614 s each on 16 vCPUs (AMD EPYC, Intel Xeon).", "r²SCAN response to a field in VASP (again, by damped steps, as the Born charges had missed their sum rule), 2 runs (103 atoms): 2,410 to 2,687 s each on 16 vCPUs (AMD EPYC).", "r²SCAN+rVV10 force constants in VASP, 4 runs (98 to 103 atoms): 502 to 852 s each on 16 vCPUs (AMD EPYC, Intel Xeon).", "r²SCAN+rVV10 elastic constants in VASP, 6 runs (98 to 103 atoms): 910 to 1,403 s each on 16 vCPUs (AMD EPYC, Intel Xeon).", "HSE06 levels in VASP, 4 runs (98 to 103 atoms): 113 to 242 s each on 16 vCPUs (AMD EPYC).", "r²SCAN optical spectrum in VASP, 4 runs (98 to 103 atoms): 611 to 770 s each on 16 vCPUs (AMD EPYC)."]}